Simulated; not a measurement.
{"formula": "KTl2F8", "space_group": "C2/m", "property": "effective masses", "method": {"name": "r²SCAN without spin–orbit coupling or phonons, as the bare bands' conductivity masses, averaged over each edge's carriers at 300 K", "program": "The DFT code and BoltzTraP2 26.3.1"}, "notes": ["A carrier's mass is the harmonic mean over directions.", "The distance to the next band is the least at one k-point, among the states within 0.1 eV of the edge.", "A density-of-states mass is that of one band with both spins which would hold as many carriers.", "Spin–orbit coupling on its heavy atoms can change the masses markedly.", "The moments are held in their order, which a real crystal may have lost at 300 K. Another order, even of nearly the same energy, can halve or double a heavy mass.", "Coordinates of k are in the reciprocal axes of the conventional cell.", "The remaining notes are on the crystal's structure and ground state.", "Where the moments lie on non-metals, the gap in r²SCAN can be far narrower than a hybrid functional's.", "r²SCAN can choose the wrong magnetic order, or give one to a crystal that really has none."], "caution": "Some of these results are doubtful; see the notes after them.", "structure": {"cell": {"a": 6.755, "b": 10.896, "c": 4.203, "beta": 95.71}, "sites": [["K", "2a", 0, 0, 0], ["Tl", "4h", 0, 0.3095, 0.5], ["F", "4g", 0, 0.2534, 0], ["F", "4i", 0.4313, 0, 0.1914], ["F", "8j", 0.1983, 0.1345, 0.5352]], "relaxed_in": "r²SCAN", "starting_structure": "a calculated one from the Alexandria database"}, "values": {"electron_mass_mₑ": 5.2, "electron_masses_by_direction_mₑ": {"at 3° from c": 2.1, "at 3° from the normal to the bc plane": 18, "along b": 22}, "electron_density_of_states_mass_mₑ": 3.7, "effective_density_of_conduction_states_at_300_K_per_cm3": 1.8e+20, "conduction_bottom_at": "zone-boundary point k = (0, 1, 0.5)", "distance_to_the_next_conduction_band_of_its_spin_eV": 3.21, "distance_to_the_conduction_bottom_of_the_other_spin_eV": 1.5, "hole_mass_mₑ": 3.4, "hole_masses_by_direction_mₑ": {"at 2° from a": 1.7, "at 2° from the normal to the ab plane": 3.7, "along b": 41}, "hole_density_of_states_mass_mₑ": 4.7, "effective_density_of_valence_states_at_300_K_per_cm3": 2.5e+20, "valence_top_at": "near k = (0.51, 0, −0.45)", "distance_to_the_next_valence_band_of_its_spin_eV": 0.05, "distance_to_the_valence_top_of_the_other_spin_eV": 0.04}, "ground_state": {"method": "r²SCAN", "program": "dft", "energy_above_hull_meV_per_atom": 19, "magnetic_order": "ferromagnetic", "kind_of_order_is_decided_in_this_method": false}, "notes_on_the_results": {"notes": ["The gap of these bands, 1.62 eV, is well under HSE06's, 3.21, so their edges may be other states than the real ones, or have other shapes.", "The remaining notes are on the crystal's structure and ground state.", "The magnetic order is undecided, since the lowest states are too close to rank with confidence."], "on_the_method": {"known_error": "We have no test on magnets or on bands as narrow as its electrons' and holes', whose masses depend strongly on the functional, and whose real carriers often hop as small polarons."}}, "run_times": {"this_property": ["r²SCAN single point with band energies, 6 runs (11 atoms, 288 k-points, spin-polarised): from 12 s (bands at 288 k-points) to 18 s (bands at 1 k-point) on 16 vCPUs, summing to 84 s.", "BoltzTraP2, band interpolation and Boltzmann transport (11 atoms, 15 bands, 469 irreducible k-points): 11 s on 4 vCPUs (AMD EPYC).", "Together these used 23 vCPU-minutes."]}}